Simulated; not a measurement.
{"formula": "Mg8ZnIn5", "space_group": "I-4", "property": "orbital make-up of the electronic states", "method": {"name": "r²SCAN, with Löwdin's projections of the states", "program": "our DFT code", "known_error": "In our tests on 61 crystals, our DFT code and VASP agreed within 0.05 eV on a centre and 1 point on a share nine times in ten, but another choice of orbitals often changes a share by 10 to 60% of itself, and typically moves a centre by 0.1 eV, or by 0.3 for an early metal's d and 0.7 for a metal's p."}, "notes": ["Our DFT code projects the states on free atoms' orbitals, made orthogonal by Löwdin's method, and our own script averages over energy, so counts and shares are approximate.", "A shell's centre is the mean energy of the middle 80% of its filled states, over all its element's atoms, and its marks are the means around their 10% and 90% points. Its count includes its share of the bonds, so a formally empty shell has one too.", "In our tests against measurement (in arXiv:1505.05245 and arXiv:2007.11150), r²SCAN put the d states of Zn and Cd 1.6 to 3.2 eV too high.", "Energies are from the Fermi level, and states are counted down to −17 eV. A shell may have gaps between its marks, so its centre is a mean and needn't be a level. Weight in a distant band can pull a mark far out, and the centre too.", "Densities of states are of both spins, and are converged to about 5%, except beside narrow peaks and in dips. Those at the Fermi level are averaged over about 0.1 eV, so beside a steep edge they take in its tail.", "The rest of the states lies in shells that aren't named, such as most elements' outer s, or in no orbital, as between the atoms. Most metals' empty p shells aren't projected on, so their neighbours' counts and shares take in part of that weight.", "These states are calculated without spin–orbit coupling, which would split In 5p."], "structure": {"cell": {"a": 8.483, "c": 8.979}, "sites": [["Mg", "8g", 0.0735, 0.3106, 0.9058], ["Mg", "8g", 0.0781, 0.1677, 0.2438], ["Zn", "2a", 0, 0, 0], ["In", "2c", 0, 0.5, 0.25], ["In", "8g", 0.1109, 0.2262, 0.5715]], "relaxed_in": "r²SCAN", "starting_structure": "a calculated one from the Alexandria database"}, "values": {"filled_shells": {"Zn 3d": {"electrons_per_atom": 10.0, "centre_eV": -7.71, "lower_mark_eV": -7.8, "upper_mark_eV": -7.6}, "In 5s": {"electrons_per_atom": 1.6, "centre_eV": -5.33, "lower_mark_eV": -7.9, "upper_mark_eV": -1.5}, "In 5p": {"electrons_per_atom": 2.9, "centre_eV": -2.59, "lower_mark_eV": -6.1, "upper_mark_eV": -0.5}}, "states_at_the_fermi_level_per_eV_per_atom": 0.37, "mean_states_per_eV_per_atom_in_ranges_from_the_fermi_level": {"−1.5 to 0 eV": 0.38, "−0.3 to 0 eV": 0.39, "0 to 0.3 eV": 0.43, "0 to 1.5 eV": 0.41}, "shares_at_the_fermi_level_percent": {"In 5p": 52, "In 5s": 9, "the rest": 39}, "states_at_the_fermi_level_per_eV_per_atom_of_its_element": {"Zn 3d": 0.005, "In 5s": 0.097, "In 5p": 0.54}}, "ground_state": {"method": "r²SCAN", "program": "our DFT code", "energy_above_hull_meV_per_atom": 88, "magnetic_order": "none"}, "notes_on_the_results": {"notes": ["Within 1.5 eV of the Fermi level the density of states, per eV and atom and averaged over about 0.1 eV, is highest (0.48) at +1.15 eV. Within 1.5 eV of the Fermi level it is lowest (0.31) at −0.45 eV."]}, "run_times": {"this_property": ["Our DFT code, r²SCAN single point with density of states (14 atoms, 6×6×6 k-mesh, 11×11×11 k-mesh for the density of states): 85 s on 16 vCPUs (Intel Xeon)."]}}